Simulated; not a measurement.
{"material": "amorphous Hf₀.₉Mg₀.₁O₁.₉ on InSb", "family": "amorphous insulators on silicon, germanium and other cubic channels", "design": {"channel": "InSb", "host": "Hf", "guest": "Mg", "share": 0.1, "nitrogen": 0}, "what": "one periodic stack of amorphous Hf₀.₉Mg₀.₁O₁.₉ and InSb(001), with two interfaces", "formula": "Hf55In48Mg6O128Sb40", "method": "A stack is periodic, with two abrupt interfaces on InSb(001), and has no native oxide, interlayer, hydrogen or fixed charge. Both of the channel's faces end in In. The insulator has just enough extra anions to take the electrons of the faces' cut bonds. The insulator was melted and quenched between the faces by the learned potential PET-MAD, with every mass set to 25 u, under restraints that keep the channel whole, its back bonds free of anions, the anions apart and the film unpolarised. Then r²SCAN relaxed it for up to about eight steps at one k-point, with the channel's inner planes held, and lined up the two sides by the potentials at their atoms. The insulator's edges are medians over 6 cells of the glass alone, which PET-MAD quenched and r²SCAN relaxed. They are from PBE0 with 1/ε∞ of exact exchange, in one snapshot of PET-MAD's zero-point and 300 K vibrations. The channel's edges are HSE06's at r²SCAN's lattice, with the valence edge raised as spin–orbit coupling raises r²SCAN's. The code is our DFT code, but for the channel's lattice and spin–orbit shift and the glass's ε∞, which are VASP's.", "check_against_measurements": {"summary": "This method failed its check, against internal photoemission from one group on 12 channels and photoemission from seven groups on silicon. Between channels, a change in the insulator's conduction edge over the channel's valence edge was 0.68 eV off (root mean square), where 0.5 was allowed and predicting no change gives 0.70. A change of insulator was 0.69 eV off for electrons, against 0.64, and 0.87 for holes, against 0.92. Without silica, both were about twice as far off as predicting no change. Against internal photoemission, the conduction edges of insulators other than silica lay 0.5 eV too low on silicon, on average, and 0.5 eV too high on germanium. Barriers for holes were 0.7 eV too high on average, and Al₂O₃'s and HfO₂'s on silicon 0.9 to 2.3 eV too high. Nine of the alloy channels weren't compared, SiGe among them. The channel's gap, which the barrier for electrons subtracts, is unchecked, as are the density, the permittivity and the bonds.", "properties": {}}, "caveats": ["The potential feels no long-range field, and it sets where the ions near the interface end up, and so the interface's dipole. Melting eight pairs again in r²SCAN moved their mean barriers by up to 0.7 eV, and the standard errors leave that out.", "A stack has a gap if r²SCAN gives it over 0.3 eV at its one k-point. The others are averaged in, and the mean is unsound if they are the majority.", "By our own rule, a cell is partly crystallised if its cations' strongest Bragg peak is over half a perfect crystal's. Glassy ones have 0.15 to 0.4 of it, and some lie between.", "The hybrid's gaps of these glasses can miss those of real films by about 2 eV either way. Silica's is 9.9 eV against a measured 8.9 (Afanas'ev and Stesmans, 2000)."], "caution": "Some of these results are doubtful; see the notes after them.", "this_stack": {"electron_barrier_ev": 3.352, "hole_barrier_ev": 2.624, "r2scan_gap_at_one_k_point_ev": 0.86}, "mean_of_all_stacks": {"electron_barrier_ev": 3.04, "hole_barrier_ev": 2.935, "percent_with_a_gap": 100.0}, "partly_crystallised": false, "strongest_bragg_peak_of_the_cations": 0.195, "mean_atom_of_the_channel_faces": {"bonds_to_insulator_anions": 2.25, "bonds_to_insulator_cations": 0.188, "bonds_along_the_face": 0.0, "share_with_under_four_bonds": 0.125}, "largest_force_left_ev_angstrom": 0.077, "quench_ps": 13.8, "structure_from_learned_potential": {"lattice_angstrom": [[13.113, 0.0, 0.0], [0.0, 13.113, 0.0], [0.0, 0.0, 32.97]], "sites_fractional": [["In", 0.0021, 0.0305, 0.507], ["In", 0.2039, 0.2351, 0.4807], ["In", 0.9749, 0.4695, 0.4768], ["In", 0.1675, 0.7421, 0.5036], ["In", 0.5262, 0.0608, 0.5173], ["In", 0.7438, 0.2502, 0.4922], ["In", 0.4853, 0.4784, 0.4861], ["In", 0.8134, 0.824, 0.4981], ["Sb", 0.1167, 0.3733, 0.4287], ["Sb", 0.3805, 0.1256, 0.4536], ["Sb", 0.1109, 0.8904, 0.4483], ["Sb", 0.3565, 0.6357, 0.4576], ["Sb", 0.6297, 0.3766, 0.4404], ["Sb", 0.8647, 0.1121, 0.4484], ["Sb", 0.6225, 0.8939, 0.4634], ["Sb", 0.8671, 0.6405, 0.4494], ["In", 0.9819, 0.233, 0.3949], ["In", 0.2544, 0.9995, 0.4003], ["In", 0.0025, 0.753, 0.3982], ["In", 0.2618, 0.5113, 0.3967], ["In", 0.495, 0.2453, 0.3979], ["In", 0.7405, 0.9914, 0.3986], ["In", 0.4971, 0.7486, 0.4036], ["In", 0.7547, 0.5103, 0.3964], ["Sb", 0.125, 0.125, 0.348], ["Sb", 0.375, 0.375, 0.348], ["Sb", 0.125, 0.625, 0.348], ["Sb", 0.375, 0.875, 0.348], ["Sb", 0.625, 0.125, 0.348], ["Sb", 0.875, 0.375, 0.348], ["Sb", 0.625, 0.625, 0.348], ["Sb", 0.875, 0.875, 0.348], ["In", 0.0, 0.0, 0.2983], ["In", 0.25, 0.25, 0.2983], ["In", 0.0, 0.5, 0.2983], ["In", 0.25, 0.75, 0.2983], ["In", 0.5, 0.0, 0.2983], ["In", 0.75, 0.25, 0.2983], ["In", 0.5, 0.5, 0.2983], ["In", 0.75, 0.75, 0.2983], ["Sb", 0.125, 0.375, 0.2486], ["Sb", 0.375, 0.125, 0.2486], ["Sb", 0.125, 0.875, 0.2486], ["Sb", 0.375, 0.625, 0.2486], ["Sb", 0.625, 0.375, 0.2486], ["Sb", 0.875, 0.125, 0.2486], ["Sb", 0.625, 0.875, 0.2486], ["Sb", 0.875, 0.625, 0.2486], ["In", 0.0, 0.25, 0.1989], ["In", 0.25, 0.0, 0.1989], ["In", 0.0, 0.75, 0.1989], ["In", 0.25, 0.5, 0.1989], ["In", 0.5, 0.25, 0.1989], ["In", 0.75, 0.0, 0.1989], ["In", 0.5, 0.75, 0.1989], ["In", 0.75, 0.5, 0.1989], ["Sb", 0.125, 0.125, 0.1491], ["Sb", 0.375, 0.375, 0.1491], ["Sb", 0.125, 0.625, 0.1491], ["Sb", 0.375, 0.875, 0.1491], ["Sb", 0.625, 0.125, 0.1491], ["Sb", 0.875, 0.375, 0.1491], ["Sb", 0.625, 0.625, 0.1491], ["Sb", 0.875, 0.875, 0.1491], ["In", 0.0042, 0.9945, 0.1011], ["In", 0.2449, 0.2575, 0.0964], ["In", 0.0117, 0.4918, 0.0961], ["In", 0.2649, 0.735, 0.1012], ["In", 0.5019, 0.9973, 0.0992], ["In", 0.7504, 0.2489, 0.0998], ["In", 0.5035, 0.4958, 0.0987], ["In", 0.7553, 0.7495, 0.0995], ["Sb", 0.1159, 0.364, 0.0399], ["Sb", 0.3883, 0.1358, 0.051], ["Sb", 0.1404, 0.8683, 0.0581], ["Sb", 0.3867, 0.6204, 0.0459], ["Sb", 0.6404, 0.3824, 0.0486], ["Sb", 0.8748, 0.1177, 0.0549], ["Sb", 0.6398, 0.8824, 0.0511], ["Sb", 0.8999, 0.6425, 0.0462], ["In", 0.9775, 0.2099, 0.9909], ["In", 0.2341, 0.0247, 0.0146], ["In", 0.0385, 0.7632, 0.996], ["In", 0.2745, 0.4767, 0.9991], ["In", 0.5101, 0.2643, 0.9999], ["In", 0.7535, 0.0159, 0.9973], ["In", 0.5472, 0.7287, 0.007], ["In", 0.7628, 0.5247, 0.0029], ["O", 0.6424, 0.4182, 0.9273], ["O", 0.437, 0.4173, 0.8853], ["O", 0.6355, 0.4504, 0.5847], ["O", 0.1705, 0.0541, 0.886], ["Hf", 0.3224, 0.9823, 0.793], ["O", 0.6406, 0.9588, 0.6098], ["O", 0.0996, 0.0901, 0.9944], ["O", 0.1216, 0.7391, 0.7119], ["Hf", 0.2644, 0.8174, 0.6117], ["O", 0.8359, 0.6362, 0.835], ["Hf", 0.0742, 0.0346, 0.9377], ["O", 0.1887, 0.8864, 0.7949], ["O", 0.0543, 0.4484, 0.9248], ["O", 0.089, 0.2379, 0.8407], ["Mg", 0.1436, 0.4136, 0.5676], ["Mg", 0.3996, 0.8549, 0.7099], ["Hf", 0.1838, 0.3985, 0.7289], ["Hf", 0.3874, 0.1281, 0.7036], ["Hf", 0.6436, 0.3476, 0.7753], ["Hf", 0.6844, 0.8448, 0.9079], ["Hf", 0.0936, 0.1962, 0.6893], ["Hf", 0.1735, 0.9761, 0.668], ["Hf", 0.3591, 0.1036, 0.6045], ["O", 0.2333, 0.3564, 0.5223], ["Hf", 0.6299, 0.5733, 0.9209], ["O", 0.5316, 0.8452, 0.6756], ["O", 0.0531, 0.205, 0.9323], ["Hf", 0.0179, 0.4086, 0.65], ["Hf", 0.8158, 0.2318, 0.844], ["Mg", 0.8567, 0.626, 0.8962], ["O", 0.3546, 0.0676, 0.8464], ["Hf", 0.0517, 0.7107, 0.6552], ["Hf", 0.8427, 0.0036, 0.9034], ["O", 0.3773, 0.8388, 0.8092], ["O", 0.8054, 0.0473, 0.7597], ["O", 0.0063, 0.6379, 0.8846], ["O", 0.8606, 0.3185, 0.9755], ["Mg", 0.8242, 0.7206, 0.6253], ["Hf", 0.3495, 0.3187, 0.5583], ["O", 0.9337, 0.9787, 0.6482], ["O", 0.4605, 0.2247, 0.5829], ["O", 0.7007, 0.8883, 0.7937], ["O", 0.6133, 0.1907, 0.5261], ["O", 0.5376, 0.1828, 0.6981], ["Hf", 0.9073, 0.9978, 0.71], ["Hf", 0.5844, 0.3445, 0.8753], ["O", 0.0231, 0.4073, 0.7161], ["Hf", 0.0937, 0.9627, 0.8412], ["O", 0.477, 0.0314, 0.9317], ["O", 0.8182, 0.1251, 0.6063], ["Hf", 0.6884, 0.5814, 0.7107], ["O", 0.4778, 0.3836, 0.5355], ["O", 0.3211, 0.3089, 0.7176], ["Hf", 0.9843, 0.5453, 0.7378], ["Hf", 0.0611, 0.316, 0.8944], ["Hf", 0.7427, 0.4966, 0.6198], ["O", 0.5146, 0.8142, 0.7543], ["Hf", 0.6029, 0.3021, 0.5729], ["O", 0.001, 0.447, 0.5395], ["O", 0.7101, 0.7281, 0.7312], ["O", 0.1471, 0.6907, 0.8092], ["O", 0.5537, 0.8428, 0.8725], ["O", 0.0758, 0.8799, 0.9541], ["O", 0.3426, 0.2076, 0.6512], ["O", 0.8993, 0.3208, 0.883], ["O", 0.8217, 0.079, 0.8487], ["Hf", 0.356, 0.5518, 0.8774], ["O", 0.68, 0.0118, 0.9037], ["Hf", 0.2601, 0.7649, 0.8364], ["O", 0.9893, 0.9816, 0.8867], ["Hf", 0.3275, 0.3635, 0.6565], ["O", 0.0648, 0.9391, 0.7136], ["O", 0.1338, 0.1255, 0.5146], ["Hf", 0.3434, 0.0268, 0.9082], ["O", 0.2837, 0.4028, 0.5994], ["Hf", 0.64, 0.863, 0.7166], ["Hf", 0.2371, 0.1861, 0.8539], ["O", 0.6464, 0.1297, 0.9806], ["O", 0.2212, 0.1004, 0.7007], ["O", 0.8401, 0.5907, 0.5865], ["O", 0.7566, 0.2997, 0.5557], ["O", 0.1556, 0.3359, 0.6682], ["O", 0.2788, 0.4906, 0.6883], ["O", 0.8037, 0.522, 0.9354], ["Hf", 0.6938, 0.5978, 0.8185], ["Hf", 0.8441, 0.9458, 0.8064], ["Hf", 0.9894, 0.6707, 0.8233], ["O", 0.1524, 0.5527, 0.7415], ["Mg", 0.8558, 0.7418, 0.7252], ["O", 0.2138, 0.7838, 0.5586], ["O", 0.5809, 0.6974, 0.812], ["Hf", 0.5591, 0.8668, 0.8114], ["O", 0.215, 0.3208, 0.8912], ["Hf", 0.6815, 0.122, 0.7339], ["O", 0.959, 0.2611, 0.6647], ["Hf", 0.0986, 0.1564, 0.5773], ["O", 0.8247, 0.8613, 0.6017], ["Hf", 0.1311, 0.5693, 0.9117], ["O", 0.0747, 0.5127, 0.6056], ["Hf", 0.9769, 0.8923, 0.5961], ["O", 0.3219, 0.1789, 0.9111], ["O", 0.3414, 0.8776, 0.8895], ["O", 0.1055, 0.1119, 0.6378], ["O", 0.2786, 0.8703, 0.6753], ["O", 0.7052, 0.2827, 0.7243], ["O", 0.2063, 0.5285, 0.8609], ["O", 0.1015, 0.859, 0.6332], ["O", 0.3505, 0.7881, 0.9616], ["O", 0.4304, 0.0321, 0.6548], ["O", 0.9081, 0.242, 0.7985], ["Hf", 0.216, 0.8183, 0.9322], ["O", 0.9045, 0.8787, 0.7508], ["O", 0.9162, 0.7539, 0.6722], ["Hf", 0.3897, 0.3334, 0.7733], ["O", 0.7663, 0.915, 0.6875], ["O", 0.7838, 0.9028, 0.9505], ["Hf", 0.8132, 0.2297, 0.6458], ["O", 0.6315, 0.6042, 0.9814], ["O", 0.6634, 0.2716, 0.6311], ["O", 0.0553, 0.3078, 0.5937], ["O", 0.7855, 0.111, 0.6837], ["O", 0.4121, 0.8096, 0.605], ["O", 0.1853, 0.081, 0.8067], ["O", 0.7155, 0.2442, 0.9023], ["O", 0.4088, 0.1754, 0.7634], ["Hf", 0.4432, 0.7771, 0.915], ["O", 0.9894, 0.0286, 0.8032], ["O", 0.1301, 0.2577, 0.7485], ["O", 0.7185, 0.6912, 0.9018], ["O", 0.9925, 0.1237, 0.7264], ["O", 0.2568, 0.191, 0.5733], ["Hf", 0.9886, 0.5907, 0.5673], ["O", 0.6906, 0.4986, 0.7734], ["O", 0.2581, 0.9842, 0.6112], ["O", 0.9624, 0.184, 0.5458], ["O", 0.0453, 0.0096, 0.5697], ["O", 0.5698, 0.7981, 0.9491], ["O", 0.1568, 0.8377, 0.8738], ["O", 0.0169, 0.5304, 0.7996], ["O", 0.52, 0.3732, 0.7388], ["O", 0.3665, 0.6263, 0.8213], ["O", 0.2146, 0.6834, 0.6437], ["O", 0.5477, 0.1927, 0.8684], ["Hf", 0.3529, 0.3266, 0.9237], ["O", 0.8664, 0.3903, 0.6201], ["O", 0.7097, 0.3384, 0.833], ["O", 0.4563, 0.0144, 0.5711], ["O", 0.4952, 0.0031, 0.8056], ["O", 0.5974, 0.0021, 0.7301], ["O", 0.3646, 0.9885, 0.7368], ["O", 0.0597, 0.6333, 0.5173], ["O", 0.2913, 0.6939, 0.8932], ["O", 0.878, 0.3476, 0.4953], ["O", 0.5415, 0.5947, 0.7325], ["Mg", 0.1778, 0.5399, 0.8022], ["Hf", 0.5944, 0.1258, 0.924], ["O", 0.2799, 0.4986, 0.9332], ["O", 0.2426, 0.9754, 0.9519], ["O", 0.1409, 0.6854, 0.9547], ["O", 0.2688, 0.4254, 0.7809], ["O", 0.9137, 0.0696, 0.9517], ["O", 0.7211, 0.6302, 0.6517], ["Hf", 0.9113, 0.3206, 0.5551], ["O", 0.5188, 0.3437, 0.8143], ["O", 0.4823, 0.6244, 0.9078], ["O", 0.9289, 0.8874, 0.5299], ["Hf", 0.0624, 0.8301, 0.7569], ["O", 0.5042, 0.2647, 0.9359], ["Hf", 0.5817, 0.3249, 0.6822], ["O", 0.6278, 0.1826, 0.7872], ["Hf", 0.4879, 0.1527, 0.8161], ["Hf", 0.0383, 0.1719, 0.7854], ["Hf", 0.4622, 0.673, 0.7698], ["O", 0.4721, 0.3857, 0.6496], ["Hf", 0.7969, 0.3633, 0.9275], ["O", 0.972, 0.6984, 0.7605], ["Hf", 0.5013, 0.9211, 0.623], ["O", 0.6322, 0.5147, 0.8608], ["O", 0.3623, 0.3476, 0.9832], ["Hf", 0.7759, 0.9882, 0.6317], ["O", 0.3484, 0.7098, 0.7305], ["O", 0.0192, 0.5652, 0.6746], ["Hf", 0.2405, 0.6375, 0.7009], ["O", 0.9916, 0.7284, 0.5966], ["O", 0.9912, 0.8365, 0.8184], ["O", 0.3504, 0.2574, 0.8263], ["O", 0.6839, 0.4492, 0.6759], ["O", 0.8034, 0.8797, 0.8668], ["O", 0.8396, 0.5722, 0.7253]]}, "structure_after_r2scan": {"lattice_angstrom": [[13.113, 0.0, 0.0], [0.0, 13.113, 0.0], [0.0, 0.0, 32.97]], "sites_fractional": [["In", 0.998, 0.0285, 0.507], ["In", 0.2008, 0.234, 0.481], ["In", 0.9719, 0.471, 0.4778], ["In", 0.1634, 0.7376, 0.5031], ["In", 0.5214, 0.0602, 0.5168], ["In", 0.7409, 0.2502, 0.4923], ["In", 0.4832, 0.4806, 0.4884], ["In", 0.8077, 0.8197, 0.4989], ["Sb", 0.1141, 0.3745, 0.4296], ["Sb", 0.3777, 0.127, 0.4534], ["Sb", 0.109, 0.8894, 0.4482], ["Sb", 0.3538, 0.6359, 0.4582], ["Sb", 0.6257, 0.3783, 0.4416], ["Sb", 0.8638, 0.1142, 0.4485], ["Sb", 0.6212, 0.8955, 0.4627], ["Sb", 0.8627, 0.6392, 0.4489], ["In", 0.982, 0.2333, 0.3948], ["In", 0.2542, 0.998, 0.4007], ["In", 0.0004, 0.7516, 0.3984], ["In", 0.2609, 0.5098, 0.3973], ["In", 0.4946, 0.2461, 0.398], ["In", 0.7413, 0.9917, 0.3989], ["In", 0.4976, 0.7485, 0.4045], ["In", 0.7517, 0.5072, 0.3962], ["Sb", 0.125, 0.125, 0.348], ["Sb", 0.375, 0.375, 0.348], ["Sb", 0.125, 0.625, 0.348], ["Sb", 0.375, 0.875, 0.348], ["Sb", 0.625, 0.125, 0.348], ["Sb", 0.875, 0.375, 0.348], ["Sb", 0.625, 0.625, 0.348], ["Sb", 0.875, 0.875, 0.348], ["In", 0.0, 0.0, 0.2983], ["In", 0.25, 0.25, 0.2983], ["In", 0.0, 0.5, 0.2983], ["In", 0.25, 0.75, 0.2983], ["In", 0.5, 0.0, 0.2983], ["In", 0.75, 0.25, 0.2983], ["In", 0.5, 0.5, 0.2983], ["In", 0.75, 0.75, 0.2983], ["Sb", 0.125, 0.375, 0.2486], ["Sb", 0.375, 0.125, 0.2486], ["Sb", 0.125, 0.875, 0.2486], ["Sb", 0.375, 0.625, 0.2486], ["Sb", 0.625, 0.375, 0.2486], ["Sb", 0.875, 0.125, 0.2486], ["Sb", 0.625, 0.875, 0.2486], ["Sb", 0.875, 0.625, 0.2486], ["In", 0.0, 0.25, 0.1989], ["In", 0.25, 0.0, 0.1989], ["In", 0.0, 0.75, 0.1989], ["In", 0.25, 0.5, 0.1989], ["In", 0.5, 0.25, 0.1989], ["In", 0.75, 0.0, 0.1989], ["In", 0.5, 0.75, 0.1989], ["In", 0.75, 0.5, 0.1989], ["Sb", 0.125, 0.125, 0.1491], ["Sb", 0.375, 0.375, 0.1491], ["Sb", 0.125, 0.625, 0.1491], ["Sb", 0.375, 0.875, 0.1491], ["Sb", 0.625, 0.125, 0.1491], ["Sb", 0.875, 0.375, 0.1491], ["Sb", 0.625, 0.625, 0.1491], ["Sb", 0.875, 0.875, 0.1491], ["In", 0.0013, 0.9965, 0.1007], ["In", 0.2443, 0.2578, 0.0964], ["In", 0.0085, 0.4943, 0.0955], ["In", 0.2635, 0.736, 0.1013], ["In", 0.4985, 0.0002, 0.0999], ["In", 0.7526, 0.2474, 0.099], ["In", 0.5046, 0.495, 0.0984], ["In", 0.7543, 0.7506, 0.0986], ["Sb", 0.1129, 0.3627, 0.0397], ["Sb", 0.3877, 0.1376, 0.0502], ["Sb", 0.1382, 0.8686, 0.058], ["Sb", 0.3809, 0.6156, 0.0463], ["Sb", 0.6406, 0.3811, 0.0475], ["Sb", 0.8701, 0.1129, 0.0521], ["Sb", 0.6253, 0.8753, 0.0514], ["Sb", 0.8978, 0.6447, 0.0444], ["In", 0.9803, 0.209, 0.9903], ["In", 0.2356, 0.022, 0.0145], ["In", 0.04, 0.7644, 0.9948], ["In", 0.2725, 0.4729, 0.9983], ["In", 0.5123, 0.2614, 0.9985], ["In", 0.7343, 0.0093, 0.9995], ["In", 0.53, 0.7273, 0.0039], ["In", 0.7559, 0.5288, 0.0021], ["O", 0.6412, 0.4165, 0.9265], ["O", 0.4353, 0.4155, 0.8845], ["O", 0.6333, 0.4472, 0.5841], ["O", 0.1714, 0.0507, 0.886], ["Hf", 0.3209, 0.9798, 0.7929], ["O", 0.6367, 0.9513, 0.61], ["O", 0.1023, 0.089, 0.9942], ["O", 0.119, 0.7351, 0.7121], ["Hf", 0.2611, 0.8131, 0.611], ["O", 0.8332, 0.6326, 0.8345], ["Hf", 0.075, 0.0347, 0.9374], ["O", 0.1871, 0.8832, 0.7945], ["O", 0.0539, 0.4474, 0.925], ["O", 0.087, 0.2343, 0.8406], ["Mg", 0.1414, 0.4105, 0.5682], ["Mg", 0.3954, 0.8501, 0.7098], ["Hf", 0.1809, 0.3946, 0.7289], ["Hf", 0.3853, 0.1232, 0.7032], ["Hf", 0.6418, 0.3427, 0.7748], ["Hf", 0.6852, 0.8439, 0.9082], ["Hf", 0.0904, 0.192, 0.6892], ["Hf", 0.1706, 0.9719, 0.6677], ["Hf", 0.3563, 0.1, 0.6041], ["O", 0.231, 0.3545, 0.5223], ["Hf", 0.6285, 0.5714, 0.9199], ["O", 0.5249, 0.8391, 0.6743], ["O", 0.0594, 0.2078, 0.9322], ["Hf", 0.0145, 0.4047, 0.6501], ["Hf", 0.8169, 0.2303, 0.8447], ["Mg", 0.8545, 0.6247, 0.8961], ["O", 0.354, 0.0653, 0.8463], ["Hf", 0.0487, 0.7076, 0.6557], ["Hf", 0.8444, 0.0024, 0.9047], ["O", 0.3752, 0.8354, 0.8085], ["O", 0.8037, 0.0429, 0.76], ["O", 0.0035, 0.6359, 0.8846], ["O", 0.8611, 0.3158, 0.9753], ["Mg", 0.8222, 0.7162, 0.6251], ["Hf", 0.3457, 0.3153, 0.5585], ["O", 0.9302, 0.9736, 0.6478], ["O", 0.4571, 0.22, 0.5819], ["O", 0.7014, 0.8848, 0.7957], ["O", 0.6108, 0.188, 0.5256], ["O", 0.5354, 0.177, 0.6976], ["Hf", 0.9053, 0.9921, 0.7101], ["Hf", 0.5823, 0.3433, 0.8747], ["O", 0.0195, 0.4031, 0.716], ["Hf", 0.0931, 0.9582, 0.8417], ["O", 0.4791, 0.0315, 0.9307], ["O", 0.8132, 0.1201, 0.6063], ["Hf", 0.6856, 0.5767, 0.7105], ["O", 0.4744, 0.3804, 0.5359], ["O", 0.318, 0.3052, 0.7176], ["Hf", 0.9807, 0.5404, 0.7382], ["Hf", 0.0613, 0.3164, 0.8937], ["Hf", 0.7394, 0.4921, 0.6198], ["O", 0.5133, 0.8108, 0.7539], ["Hf", 0.5997, 0.2986, 0.5731], ["O", 0.9994, 0.4438, 0.5397], ["O", 0.7059, 0.7241, 0.7311], ["O", 0.1434, 0.6894, 0.8073], ["O", 0.5569, 0.8427, 0.8718], ["O", 0.0797, 0.88, 0.9536], ["O", 0.3397, 0.2038, 0.6509], ["O", 0.8994, 0.32, 0.8833], ["O", 0.8235, 0.0773, 0.8498], ["Hf", 0.3546, 0.5502, 0.8773], ["O", 0.6812, 0.0113, 0.9043], ["Hf", 0.2582, 0.7598, 0.8348], ["O", 0.9903, 0.977, 0.887], ["Hf", 0.3251, 0.3598, 0.6569], ["O", 0.0622, 0.9335, 0.7132], ["O", 0.1299, 0.1233, 0.514], ["Hf", 0.3451, 0.0263, 0.908], ["O", 0.281, 0.3984, 0.5998], ["Hf", 0.6347, 0.8569, 0.7144], ["Hf", 0.2355, 0.1838, 0.854], ["O", 0.637, 0.1316, 0.9813], ["O", 0.2188, 0.0956, 0.7], ["O", 0.8383, 0.5848, 0.5861], ["O", 0.7535, 0.2963, 0.5555], ["O", 0.1523, 0.3317, 0.6683], ["O", 0.2763, 0.4866, 0.6884], ["O", 0.8007, 0.5214, 0.9358], ["Hf", 0.6914, 0.5956, 0.8172], ["Hf", 0.844, 0.9429, 0.8074], ["Hf", 0.9862, 0.6668, 0.8233], ["O", 0.1489, 0.5487, 0.7411], ["Mg", 0.8522, 0.7379, 0.7256], ["O", 0.2037, 0.7787, 0.5589], ["O", 0.5776, 0.6945, 0.8118], ["Hf", 0.5591, 0.8644, 0.8106], ["O", 0.2152, 0.3215, 0.8896], ["Hf", 0.6803, 0.1161, 0.7342], ["O", 0.9564, 0.2561, 0.6644], ["Hf", 0.0949, 0.1529, 0.5772], ["O", 0.8218, 0.8571, 0.6006], ["Hf", 0.1286, 0.5687, 0.9117], ["O", 0.0721, 0.5095, 0.606], ["Hf", 0.9744, 0.8888, 0.596], ["O", 0.3202, 0.178, 0.9109], ["O", 0.3433, 0.8776, 0.8896], ["O", 0.1023, 0.1074, 0.6375], ["O", 0.2766, 0.8667, 0.6743], ["O", 0.7033, 0.2774, 0.7236], ["O", 0.2026, 0.533, 0.8607], ["O", 0.0983, 0.8554, 0.6329], ["O", 0.3573, 0.7836, 0.9609], ["O", 0.4278, 0.0279, 0.6539], ["O", 0.9072, 0.2382, 0.7986], ["Hf", 0.2211, 0.817, 0.9319], ["O", 0.9025, 0.8746, 0.7514], ["O", 0.9129, 0.7502, 0.6724], ["Hf", 0.3873, 0.3291, 0.773], ["O", 0.7633, 0.9089, 0.687], ["O", 0.7816, 0.9047, 0.952], ["Hf", 0.8101, 0.2239, 0.6461], ["O", 0.6218, 0.6028, 0.9802], ["O", 0.6607, 0.2672, 0.6308], ["O", 0.0531, 0.3044, 0.5936], ["O", 0.7831, 0.1047, 0.6835], ["O", 0.4077, 0.8051, 0.6019], ["O", 0.1842, 0.0781, 0.8068], ["O", 0.7162, 0.2412, 0.9029], ["O", 0.4069, 0.1711, 0.763], ["Hf", 0.4458, 0.7757, 0.9122], ["O", 0.9894, 0.0242, 0.8034], ["O", 0.1272, 0.2534, 0.7481], ["O", 0.7177, 0.69, 0.902], ["O", 0.9906, 0.1182, 0.7263], ["O", 0.253, 0.1869, 0.5728], ["Hf", 0.9861, 0.5874, 0.5677], ["O", 0.6879, 0.494, 0.773], ["O", 0.2558, 0.9793, 0.6105], ["O", 0.9586, 0.1814, 0.5457], ["O", 0.0422, 0.0059, 0.5692], ["O", 0.5693, 0.7976, 0.9482], ["O", 0.1593, 0.8338, 0.8737], ["O", 0.0149, 0.5263, 0.7999], ["O", 0.5182, 0.3671, 0.7382], ["O", 0.3623, 0.6221, 0.82], ["O", 0.2117, 0.68, 0.6438], ["O", 0.5479, 0.191, 0.8677], ["Hf", 0.3514, 0.3251, 0.9231], ["O", 0.8632, 0.3862, 0.6202], ["O", 0.708, 0.332, 0.8324], ["O", 0.4531, 0.011, 0.5703], ["O", 0.4933, 1.0, 0.8051], ["O", 0.5971, 0.9953, 0.7302], ["O", 0.3623, 0.9839, 0.7365], ["O", 0.0542, 0.6293, 0.5163], ["O", 0.2955, 0.6946, 0.8921], ["O", 0.8758, 0.3469, 0.4958], ["O", 0.5383, 0.5907, 0.733], ["Mg", 0.1758, 0.5375, 0.8018], ["Hf", 0.5959, 0.126, 0.9229], ["O", 0.2791, 0.4984, 0.9325], ["O", 0.2483, 0.9729, 0.9524], ["O", 0.1427, 0.6852, 0.9541], ["O", 0.266, 0.4211, 0.7808], ["O", 0.9212, 0.0724, 0.9501], ["O", 0.7183, 0.6261, 0.6514], ["Hf", 0.9085, 0.318, 0.5554], ["O", 0.5167, 0.3406, 0.8137], ["O", 0.4828, 0.6225, 0.9052], ["O", 0.9258, 0.8845, 0.5287], ["Hf", 0.0602, 0.8252, 0.7574], ["O", 0.5038, 0.2649, 0.9347], ["Hf", 0.5791, 0.3195, 0.6821], ["O", 0.6242, 0.1782, 0.7863], ["Hf", 0.4854, 0.1492, 0.816], ["Hf", 0.0372, 0.1674, 0.7854], ["Hf", 0.4595, 0.6701, 0.7698], ["O", 0.4697, 0.38, 0.6492], ["Hf", 0.7966, 0.3613, 0.9278], ["O", 0.968, 0.6939, 0.7606], ["Hf", 0.4963, 0.9154, 0.6218], ["O", 0.6334, 0.5117, 0.8597], ["O", 0.3603, 0.3452, 0.9826], ["Hf", 0.772, 0.9826, 0.6315], ["O", 0.3458, 0.7054, 0.7301], ["O", 0.0154, 0.562, 0.6748], ["Hf", 0.2378, 0.6332, 0.7008], ["O", 0.9877, 0.7243, 0.5969], ["O", 0.99, 0.8322, 0.8187], ["O", 0.3487, 0.253, 0.8258], ["O", 0.68, 0.4451, 0.6757], ["O", 0.8063, 0.8772, 0.8685], ["O", 0.8359, 0.5677, 0.7252]]}, "definitions": "The barrier for holes is the channel's valence edge less the insulator's, and that for electrons is the insulator's conduction edge less the channel's. By our own rule, the glass's valence edge passes over one filled level for every 20 anions, which in oxides usually puts it 0.2 to 0.7 eV under the highest, and with nitrogen can put it further. Its conduction edge passes over up to as many empty levels that are spread over fewer than ten atoms.", "notes_on_the_results": {"caveats": ["The channel has next to no gap in this calculation, and any that the real one has would lower the barrier for electrons."]}, "run_times": ["r²SCAN and HSE06 on the channel's crystal in our DFT code (8 atoms): 59 s on 16 vCPUs (AMD EPYC).", "melt, quench and vibrations of the glass with PET-MAD, 6 runs (104 atoms): 1,799 to 2,653 s each on 4 vCPUs (AMD EPYC).", "r²SCAN relaxation of the glass in our DFT code, 6 runs (104 atoms): 200 to 712 s each on 16 vCPUs (AMD EPYC).", "levels of the glass in our DFT code, once with HSE06 and twice with dielectric-dependent PBE0, 6 runs (104 atoms): 451 to 629 s each on 16 vCPUs (AMD EPYC).", "melt and quench of the insulator on the channel with PET-MAD, 10 runs (277 atoms): 995 to 1,517 s each on 16 vCPUs (AMD EPYC).", "r²SCAN relaxation of the stack in our DFT code, 10 runs (277 atoms): 444 to 1,409 s each on 16 vCPUs (AMD EPYC, Intel Xeon)."]}